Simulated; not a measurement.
{"formula": "Ag15In4Ga", "space_group": "P4/mmm", "property": "electric field gradients and quadrupole couplings", "method": {"name": "r²SCAN", "program": "dft", "known_error": "In our tests on 74 crystals, 83 quadrupole couplings of various elements lay typically 10% from the measured ones, and within 25% four times in five, though small ones can be far off."}, "notes": ["The gradients are for atoms at rest. Vzz is the tensor's principal value of largest size. A coupling is the size of eQVzz/h, for the isotope's tabulated quadrupole moment Q (Stone, IAEA, INDC(NDS)-0833, 2021). A site's number counts its element's sites in the structure's order.", "Spin–orbit coupling is left out, which can move the gradients at and beside In. In our tests it moved some heavy elements' by next to nothing, and Bi's in Bi₂Se₃ by over half."], "caution": "Some of these results are doubtful; see the notes after them.", "structure": {"cell": {"a": 4.179, "c": 20.701}, "sites": [["Ag", "1a", 0, 0, 0], ["Ag", "2e", 0, 0.5, 0.5], ["Ag", "2g", 0, 0, 0.1953], ["Ag", "2g", 0, 0, 0.3986], ["Ag", "4i", 0, 0.5, 0.0944], ["Ag", "4i", 0, 0.5, 0.297], ["In", "2h", 0.5, 0.5, 0.1957], ["In", "2h", 0.5, 0.5, 0.3985], ["Ga", "1c", 0.5, 0.5, 0]], "relaxed_in": "r²SCAN", "starting_structure": "a calculated one from the Alexandria database"}, "values": {"sites": {"Ag1": {"Vzz_1e21_V_per_m2": -2.72, "asymmetry": 0.0}, "Ag2": {"Vzz_1e21_V_per_m2": -2.88, "asymmetry": 0.07}, "Ag3": {"Vzz_1e21_V_per_m2": -2.74, "asymmetry": 0.0}, "Ag4": {"Vzz_1e21_V_per_m2": -2.96, "asymmetry": 0.0}, "Ag5": {"Vzz_1e21_V_per_m2": -3.41, "asymmetry": 0.17}, "Ag6": {"Vzz_1e21_V_per_m2": -2.89, "asymmetry": 0.01}, "In1": {"Vzz_1e21_V_per_m2": null}, "In2": {"Vzz_1e21_V_per_m2": -0.1, "asymmetry": 0.0, "isotope": "115In", "quadrupole_coupling_size_MHz": 1.91, "highest_NQR_line_MHz": 0.318}, "Ga": {"Vzz_1e21_V_per_m2": 0.72, "asymmetry": 0.0, "Vzz_axis": "along c", "isotope": "69Ga", "quadrupole_coupling_size_MHz": 2.99, "highest_NQR_line_MHz": 1.5}}}, "ground_state": {"method": "r²SCAN", "program": "dft", "energy_above_hull_meV_per_atom": 19, "magnetic_order": "none"}, "notes_on_the_results": {"notes": ["In 10²¹ V/m², Vzz comes out as +0.62 (asymmetry 0.00) at In1. That isn't given as a value, since it changes much with the k-points.", "At Ga, a coarser mesh of k-points changes the gradient by 21%.", "By Löwdin's projections, Ga's p orbital along the axis of Vzz holds 0.85 electrons, and the two across it 0.89 each on average. These counts move charge from anions to cations, so they compare only between sites with like neighbours, and to about 0.03 electron. In our tests an imbalance of under 0.2 electron followed the gradient poorly.", "At Ag1, Ag2, Ag3, Ag4, Ag5, Ag6 and In2, a coarser mesh of k-points may change the gradient by up to a quarter, or by 0.04 × 10²¹ V/m² where it is small."]}, "run_times": {"this_property": ["r²SCAN single point with electric field gradients, 2 runs (20 atoms): 23 s (288 k-points) and 35 s (512 k-points) on 16 vCPUs (Intel Xeon).", "r²SCAN single point (20 atoms, 576 k-points): 63 s on 16 vCPUs (Intel Xeon).", "Together these used 32 vCPU-minutes."]}}